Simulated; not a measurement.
{"formula": "KHf2N3", "space_group": "Cmcm", "property": "relaxed structure and formation energy", "method": {"name": "r²SCAN", "program": "dft", "known_error": "On compounds other than oxides and halides in our tests, it missed measured formation enthalpies by 0.06 eV per atom and volumes by 1.6% on average. Its competing phases and elements may have used any of our builds. Put on one zero, their energies agreed within 0.13 meV per atom in nine of ten, but about one magnetic run in fifty ended in another state."}, "notes": ["A learned potential took the relaxation's first steps, and DFT finished it. No distortion of lower symmetry was looked for, except any that an order of spins or orbitals brings, so the crystal may be unstable against one.", "The values with spin–orbit coupling rest on a further run, with no atom moved. All the others leave it out.", "The hull is built from a list of measured and predicted phases of these elements, in the same method. Most of those were relaxed by a learned potential and then loosely by DFT, which in a few left the potential's cell as it was.", "In our tests the cohesive energies of 22 transition metals missed by 0.4 eV per atom on average, and a compound carries its elements' errors in proportion.", "A label such as N1 counts that element's sites, in the structure's order.", "The formation energy is relative to bcc K, hcp Hf and N₂ molecules.", "The gap in r²SCAN is typically 20 to 30% too narrow, by our tests."], "values": {"formation_energy_eV_per_atom": -1.462, "energy_above_hull_meV_per_atom": 149, "cohesive_energy_eV_per_atom": 6.12, "band_gap_eV": 1.15, "gap_is_direct": false, "least_direct_gap_eV": 1.17, "density_g_per_cm3": 7.76, "volume_Å3_per_atom": 15.63, "magnetic_order": "none", "formation_energy_with_spin_orbit_eV_per_atom": -1.459, "band_gap_with_spin_orbit_eV": 1.14, "least_direct_gap_with_spin_orbit_eV": 1.14, "dimensions_of_bonding": 3, "is_polar": false, "nearest_neighbours_Å": {"Hf–N": 1.98, "K–N": 2.55}, "neighbours": {"K": "5 N (2 at 2.55, 2 at 2.99 and 1 at 3.06 Å, the nearest two 121° apart) and 2 K at 2.87 Å", "Hf": "5 N at 1.98 to 2.26 Å and 4 Hf (2 at 3.16 and 2 at 3.22 Å)", "N1": "2 Hf at 1.98 Å (148° apart) and 3 K (2 at 2.55 and 1 at 3.06 Å)", "N2": "4 Hf (1 at 2.14, 1 at 2.17 and 2 at 2.26 Å) and 1 K at 2.99 Å"}, "shortest_distances_of_other_pairs_Å": {"K–Hf": 3.43}, "lowest_mixture_of_other_formulas": [{"formula": "Hf3N4", "space_group": "C2/m", "share_of_atoms": 0.778, "formation_energy_eV_per_atom": -1.875, "structure_is_from": "OQMD"}, {"formula": "K", "share_of_atoms": 0.139}, {"formula": "KN2", "space_group": "C2/m", "share_of_atoms": 0.083, "formation_energy_eV_per_atom": -0.21, "structure_is_from": "Alexandria"}], "energy_above_that_mixture_meV_per_atom": 14}, "structure": {"cell": {"a": 11.034, "b": 7.636, "c": 4.452}, "sites": [["K", "4c", 0, 0.1184, 0.25], ["Hf", "8g", 0.1725, 0.647, 0.25], ["N", "4c", 0, 0.7176, 0.25], ["N", "8g", 0.2086, 0.3677, 0.25]], "relaxed_in": "r²SCAN", "before_relaxation": {"source": "a calculated one, made by putting other elements into a structure from the Materials Project or the Crystallography Open Database and relaxing it with the learned potential PET-OMat", "space_group": "Cmcm", "cell": {"a": 11.088, "b": 7.689, "c": 4.462}, "sites": [["K", "4c", 0, 0.1216, 0.25], ["Hf", "8g", 0.1732, 0.6459, 0.25], ["N", "4c", 0, 0.7141, 0.25], ["N", "8g", 0.2099, 0.3681, 0.25]]}}, "notes_on_the_results": {"notes": ["Through its 5 N, Hf shares edges with 4 Hf, and corners with 5 Hf (Hf–N–Hf 148 to 159°). That count leaves out K.", "The crystal lies 149 meV per atom above another structure of this formula, one from our own calculations in space group P-3m1. That structure has a formation energy of −1.611 eV per atom and 13.9 Å³ per atom, and is listed with 6 atoms in its primitive cell. On its own mesh of k-points, that structure's gap is 2.1 eV in r²SCAN.", "The relaxed crystal is itself among the listed phases, one built by analogy with a form of LiHf₂N₃.", "No moments survive from a start with parallel spins.", "The band gap is indirect, from a point near k = (0, 0, 0.43) to Γ. The least direct gap lies at Γ. Here k is in the reciprocal axes of the conventional cell."]}, "run_times": {"relaxation_and_ground_state": ["The learned potential PET-MAD, first guess at the structure, which DFT may not use (12 atoms): 11 s on 4 vCPUs (Intel Xeon).", "r²SCAN single point, 3 runs (12 atoms): from 4 s (45 k-points) to 12 s (54 k-points, spin-polarised) on 4 vCPUs, summing to 25 s.", "r²SCAN relaxation (12 atoms, 54 k-points, 6 steps): 14 s on 4 vCPUs (Intel Xeon 6975P-C).", "r²SCAN single point with band energies, 2 runs (12 atoms, 54 k-points): 11 s (bands at 25 k-points) and 16 s (bands at 73 k-points) on 4 vCPUs.", "r²SCAN+SOC single point with band energies (12 atoms, 45 k-points, bands at 9 k-points): 6 s on 16 vCPUs (AMD EPYC).", "Together these used 6.7 vCPU-minutes."]}}